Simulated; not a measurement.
{"formula": "Ba2CaAg3Sn4", "space_group": "P-4m2", "property": "optical response and colour of a metal", "method": {"name": "r²SCAN", "program": "dft", "known_error": "In our tests on 21 metals, its reflectance near 633 nm missed the measured one by 4 percentage points in the median, but by 19 to 28 in copper, TiN and AuAl₂, and in an earlier test by 38 in VN."}, "notes": ["The spectrum is that of independent particles, without local fields or spin–orbit coupling. The free electrons' damping isn't calculated, but taken as 0.1 eV. The transitions between bands are smeared by 0.1 eV, and their lifetimes, which would smooth peaks and dips, are left out.", "A reflectance is a flat surface's at normal incidence, and the colour is that of its mirror reflection in daylight. They and ε are means over polarisations. The film is free-standing and has that mean ε, and the sunlight is AM1.5G. The sphere is far smaller than the wavelength, and a value for a range is a mean over photon energy.", "r²SCAN puts the filled d bands of Ag too high, so any transitions from them begin too low, in a true metal by some tenths of an eV.", "The lowest plasmon is taken as the first energy at which ε₁ rises through zero with an ε₂ under 2, or under 5 if that zero is sharp. The strongest peak of energy loss can lie far higher. Over 8 eV ε₁ often grazes zero, so the plasmon can be many eV wide, and another zero could have counted. Its energy hasn't been tested against measurement."], "values": {"unscreened_plasma_energy_of_free_electrons_eV": 3.42, "least_unscreened_plasma_energy_over_polarisations_eV": 1.98, "polarisation_of_plasmon_and_onset": "across c", "lowest_plasmon_eV": 10.96, "interband_onset_eV": null, "reflectance_percent": {"450 nm": 47, "550 nm": 45, "633 nm": 50, "650 nm": 51}, "permittivity_at_633_nm": {"ε1": -0.58, "ε2": 13}, "interband_ε2": {"0.5 eV": 59, "0.75 eV": 26, "1 eV": 23, "1.25 eV": 16, "1.5 eV": 11, "2 eV": 13, "3 eV": 8.5, "5 eV": 5.2}, "plasmonic_quality_−ε1/ε2_at_633_nm": 0.04, "colour_CIELAB": {"L*": 74, "a*": 4, "b*": 1, "C*": 4}, "sunlight_absorbed_by_an_opaque_piece_percent": 44, "daylight_through_a_10_nm_film_percent": 36, "width_of_hyperbolic_range_eV": 0.0, "absorption_of_a_small_sphere_in_water_um2_per_um3": {"400 to 700 nm": 23, "700 to 1350 nm": 8.1}, "mean_interband_ε2_from_800_to_2500_nm": 23}, "structure": {"cell": {"a": 4.783, "c": 12.647}, "sites": [["Ba", "2g", 0, 0.5, 0.2646], ["Ca", "1a", 0, 0, 0], ["Ag", "1b", 0.5, 0.5, 0], ["Ag", "2g", 0, 0.5, 0.6276], ["Sn", "1c", 0.5, 0.5, 0.5], ["Sn", "1d", 0, 0, 0.5], ["Sn", "2g", 0, 0.5, 0.847]], "relaxed_in": "r²SCAN", "starting_structure": "a calculated one from the Alexandria database"}, "ground_state": {"method": "r²SCAN", "program": "dft", "energy_above_hull_meV_per_atom": 110, "magnetic_order": "none"}, "notes_on_the_results": {"notes": ["The free electrons' plasma energy is 3.42 eV (3.9 across c and 2.0 along c). The plasmon is given for light polarised across c, where the crystal conducts best. With the transitions between bands, the lowest plasmon lies at 10.96 eV, where that polarisation's ε₁ rises through zero and ε₂, with the free electrons' part, is 0.71.", "For light polarised across c, the ε₂ of the transitions between bands is already over 1 at 0.3 eV, the lowest energy that is looked at, so no onset is given. A clear window, in which it stays under 1 just above the plasmon, is looked for only where the plasmon lies under 5 eV.", "At 633 nm, by axis, ε is −3.6 + 10i across c and 5.5 + 19i along c. Depending on the polarisation, it reflects 51% across c and 49% along c, a contrast of 3 points by the unrounded values.", "The absorption of a small sphere of it in water has no strong, clear peak between 0.5 and 5 eV, but rises to 95 μm² per μm³ by 5 eV. The sphere's plasmon needs ε₁ near −3.5 and a small ε₂.", "From 1.22 eV to 2.29 eV, ε₁ is negative for one polarisation and positive for another, and that is the widest of several such stretches. But to count as hyperbolic it has to be larger in size than ε₂ in both, and no such range is 0.05 eV wide. Within that stretch it comes nearest at 1.41 eV, where ε is −13 + 13i across c and 7.0 + 7.1i along c."]}, "run_times": {"this_property": ["r²SCAN single point with independent-particle optics (10 atoms, 200 k-points, 167 bands, k·p interpolation between the k-points): 5.2 min on 4 vCPUs (Intel Xeon)."]}}